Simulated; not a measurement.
{"formula": "TlHCO2", "space_group": "Pnna", "property": "point defect", "of": {"defect": "K on Tl's site"}, "method": {"name": "HSE06 supercell at one k-point, with the atoms held where r²SCAN left them after a search in PBEsol, and corrected for its size", "program": "VASP 6.6.1, with our DFT code for the band gap and the permittivities, and pydefect 0.10.1 for the correction"}, "notes": ["Charges from +2 to −2 were calculated, in a supercell of 80 atoms whose images lie 11.6 Å apart. There, at one mean-value k-point, away from Γ, VASP relaxed 17 defect structures with PBEsol, and then, with r²SCAN, the best at each charge that the defect held. A relaxation stops, often at its first step in the second functional, once it is predicted to gain under 4 meV more in the first or 8 meV in the second, and that gain is counted. One that runs out of steps may have up to 50 meV left. The size correction (after Kumagai and Oba) uses a static permittivity of 7 to 23 by axis.", "An electron that might trap itself beside it wasn't sought.", "The remaining notes are on the crystal's structure and ground state.", "The gap in r²SCAN is typically 20 to 30% too narrow, by our tests.", "With spin–orbit coupling a gap in r²SCAN is usually too narrow, so it needn't be nearer the real one than the gap without."], "caution": "Some of these results are doubtful; see the notes after them.", "structure": {"cell": {"a": 6.759, "b": 7.926, "c": 5.814}, "sites": [["Tl", "4c", 0.25, 0, 0.2364], ["H", "4d", 0.6659, 0.25, 0.25], ["C", "4d", 0.8296, 0.25, 0.25], ["O", "8e", 0.0842, 0.6702, 0.592]], "relaxed_in": "r²SCAN", "starting_structure": "a calculated one from the Materials Project"}, "values": {"stable_charges": null, "transition_levels": null}, "ground_state": {"method": "r²SCAN", "program": "our DFT code", "energy_above_hull_meV_per_atom": 106, "magnetic_order": "none"}, "notes_on_the_results": {"notes": ["VASP then ran HSE06 on four of the defect's structures and on the perfect cell, with the atoms held. Those are the states that were stable in r²SCAN or might become so, and the hybrid hasn't tested any other charge. The valence-band top is the perfect cell's highest level, moved by r²SCAN's step from its k-point to the true top, and the gap of 4.4 eV is HSE06's by our DFT code. These values leave out spin–orbit coupling, which narrows the ground state's gap by 0.26 eV.", "Its levels in HSE06 aren't settled, since the study in r²SCAN, with self-interaction taken out, traps a hole on it, and the hybrid binds it less than that study does, and by under 0.6 eV if at all, on a structure from that study.", "Counting from the valence-band top, the study from r²SCAN's energies, in the same gap, has (+1/0) at 0.65 eV; (0/−2) at 4.22 eV. That study's energy at a charge of +1 isn't plain r²SCAN's, whose self-interaction tends to spread a carrier. The trapped hole's energy is taken from its orbital, as calculated in the same structure without that carrier. Not all of that study's levels are settled.", "These further numbers aren't settled. By HSE06's own states, at +1, 0, −1 and −2, (+1/0) lies 0.18 eV above the valence-band top, and (0/−2) lies 0.07 eV below the conduction-band bottom.", "The remaining notes are on the crystal's structure and ground state.", "The crystal's relaxation began in space group Pna2_1 with 20 atoms in the primitive cell, and ended within 0.03 Å of the higher symmetry of space group Pnna."], "on_the_method": {"known_error": "This sort of defect wasn't checked systematically, but donors' levels deeper than 0.1 eV were 0.3 eV from measured ones on average, and anion vacancies' 0.5 eV."}}, "run_times": {"this_property": ["Our DFT code, r²SCAN single point, 2 runs (20 atoms): 9 s (36 k-points) and 17 s (120 k-points) on 4 vCPUs (AMD EPYC).", "Our DFT code, HSE06 single point (20 atoms, 24 k-points): 33 s on 16 vCPUs (AMD EPYC).", "Our DFT code, r²SCAN single point with band energies (20 atoms, 64 k-points, bands at 4 k-points): 13 s on 4 vCPUs (AMD EPYC).", "Our DFT code, r²SCAN DFPT Γ-point phonons, permittivity and Born charges with their ground state (20 atoms, 36 k-points, further k-points of its own for the field's response): 43 s on 16 vCPUs (AMD EPYC).", "pydefect, finite-size charge corrections, 24 runs: 2 to 7 s each on 4 vCPUs, summing to 75 s.", "Its runs, timed or not, include those on the perfect crystal, and the semilocal search for the defect's structures."]}}